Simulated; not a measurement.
{"title": "The residual resistivity of RhSi (MnP type) with Rh on sites of Si, 3.0 for each 100 of all its sites, which is 6% of its Si sites", "composition, at.%": {"Si": 47.0, "Rh": 53.0}, "the perfect crystal": "RhSi (MnP type), Pnma (62)", "series": ["The residual resistivity of RhSi (MnP type) with Rh on sites of Si", "The residual resistivity of RhSi (MnP type) with defects, about 3 for each 100 of all the crystal's sites", "The residual resistivity of silicides with the other element on sites of Si, about 3 for each 100 of all the crystal's sites"], "method": "The Kubo–Greenwood formula, summed by our own script on the levels and velocities of plane-wave PAW DFT in VASP 6.6.1, in r²SCAN, PBEsol and LDA, all on structures that PBEsol relaxed at 400 eV on 2×2×2 k-points. Each method has one self-consistent run on each cell, on 8 other inequivalent k-points, at 400 eV, with a Gaussian smearing of 0.1 eV and the PBE PAW datasets Si and Rh. The runs have no spin, and no moments were tried. A periodic cell conducts perfectly by itself, so each one's conductivity, as a mean over directions, was summed with an added scattering rate η of 0.1 to 0.5 eV (a Lorentzian's half width), and fitted to 1/(ρ + aη) + cη. The result is the cells' mean ρ, and the extrapolation is our own. The atoms are at rest, so it leaves out phonons, as well as grain boundaries, surfaces, spin–orbit coupling and localisation beyond the cell.", "structures found by": "Three supercells of different shapes each had 100 Si and 100 Rh sites. In each, 6 random Si atoms were replaced by Rh. Each cell was shaken and relaxed on the learned potential PET-MAD, and PBEsol then relaxed its atoms and its cell. The disorder is frozen in, and wasn't annealed. We didn't calculate whether the crystal would hold so much, or would hold it in this form, so a real film may instead have other defects, clusters or a second phase.", "our tests": "We compared about 680 of our results with about 3 defects for each 100 sites, in PBEsol, with the dilute limit by another method and program, which they needn't match exactly. In hosts with ample carriers, about 530 defects with no spin gave a median of 0.99 times that limit, with four fifths between 0.78 and 1.22 times, and all between 0.3 and 2.5. Another 70 weak scatterers, whose limit is under 5 µΩ·cm, gave 0.8 to 2.3 times, and 34 that were run with spin 0.2 to 1.9. In semimetals and other hosts with few carriers, 46 gave 0.1 to 3.3 times. That leaves out the cases that we call unresolved and ten whose guests lay in another place, and no larger amount was compared. The functionals share these errors, so their spread is no bound on them.", "lab check": "This method narrowly passed its lab check on crystals. r²SCAN (or PBEsol, for three with moments) was off by a factor of 1.32 on average, where our limit for passing is 1.35, against the measured residual resistivities of 21 crystals with 2 to 26% of vacancies or solutes. It gave 0.6 to 1.3 times the measured value, but 3.5 times for one nitride whose perfect crystal is unstable. It put in the right order all ten pairs that differ only in amount, and whose measured values differ by over 20%. None had interstitials or exchanged atoms, and none was of NiAl, TiN, Ru, Mo, Rh or Ir.", "doubts": ["The perfect crystal should give zero, but gives 27 µΩ·cm in r²SCAN, 32 µΩ·cm in PBEsol and 32 µΩ·cm in LDA, as the fit can take low transitions between a crystal's own bands for scattering. This value may be too high by about as much.", "Some of these results are doubtful; see the notes after them."], "results": {"PBEsol": {"the same for the perfect crystal, which should give zero, µΩ·cm": 31.8, "states at the Fermi level, per eV and atom": 0.41, "the perfect crystal's states there": 0.28}, "LDA": {"the same for the perfect crystal, which should give zero, µΩ·cm": 31.9, "states at the Fermi level, per eV and atom": 0.41, "the perfect crystal's states there": 0.29}}, "the methods' range, as % of their mean": 4, "the resistivity over the number of defects for each 100 of all the sites, µΩ·cm": {"PBEsol": 74, "LDA": 73}, "each element's rough share of the states at the Fermi level within the atoms' spheres, in r²SCAN, %": {"Si": 9, "Rh": 91}, "the relaxed cells, in PBEsol": {"density, g/cm³": 8.31, "the perfect crystal's density, g/cm³": 8.05, "swelling over the perfect crystal with as many sites, % by volume (unsure by 0.5 points or more)": 0.2, "the largest principal strain of any cell against the perfect crystal, at equal volumes, % (unsure by up to 2 points)": 3.0, "rms move of the atoms from their sites, Å": 0.15, "shortest and typical distance from an atom of the first element to the nearest of the second, Å": {"Si–Si": [2.58, 2.65], "Si–Rh": [2.27, 2.39], "Rh–Rh": [2.51, 2.82]}}, "the first cell": {"vectors, Å": [[-5.628, 11.926, -0.064], [-11.156, -5.884, -6.399], [-5.65, -3.059, 13.032]], "atoms, Å": [["Si", -7.35, -2.22, -0.3], ["Si", -15.03, -3.71, 6.95], ["Si", -10.11, -2.22, -2.89], ["Si", -12.28, -3.76, 9.45], ["Si", -7.34, 0.75, -0.3], ["Si", -14.98, -0.62, 6.93], ["Si", -10.09, 0.77, -2.83], ["Si", -12.28, -0.75, 9.53], ["Si", -15.04, 2.18, 0.42], ["Si", -15.74, 0.79, 3.61], ["Si", -12.25, 2.24, 2.86], ["Si", -7.35, 3.86, -0.35], ["Si", -15.18, 2.06, 6.84], ["Si", -10.17, 3.78, -2.69], ["Si", -12.3, 2.19, 9.5], ["Si", -13.03, 3.57, 6.14], ["Si", -15.07, 5.26, 0.35], ["Si", -15.79, 3.75, 3.57], ["Si", -12.3, 5.21, 2.94], ["Si", -15.11, 5.12, 6.86], ["Si", -10.17, 6.74, -2.95], ["Si", -12.3, 5.17, 9.31], ["Si", -13.03, 6.7, 6.14], ["Si", -9.45, -3.72, 0.39], ["Si", -10.15, -5.23, 3.7], ["Si", -12.29, 8.21, 2.92], ["Si", -7.37, 9.65, -0.45], ["Si", -9.48, -3.73, 6.91], ["Si", -10.23, -5.27, 10.11], ["Si", -12.36, 8.19, 9.3], ["Si", -7.38, -2.2, 6.19], ["Si", -9.44, -0.75, 0.39], ["Si", -10.14, -2.23, 3.66], ["Si", -6.64, -0.73, 2.92], ["Si", -1.76, 0.73, -0.35], ["Si", -9.48, -0.73, 6.86], ["Si", -10.2, -2.26, 10.16], ["Si", -6.69, -0.77, 9.44], ["Si", -7.34, 0.77, 6.21], ["Si", -9.44, 2.24, 0.39], ["Si", -10.18, 0.73, 3.61], ["Si", -6.68, 2.26, 2.88], ["Si", -7.41, 0.75, 12.63], ["Si", -9.51, 2.16, 6.83], ["Si", -10.16, 0.74, 10.19], ["Si", -6.68, 2.19, 9.49], ["Si", -7.38, 3.66, 6.23], ["Si", -9.37, 5.4, 0.36], ["Si", -10.19, 3.71, 3.57], ["Si", -6.71, 5.16, 2.98], ["Si", -9.54, 5.12, 6.83], ["Si", -10.2, 3.74, 10.11], ["Si", -17.83, -0.72, 2.91], ["Si", -7.44, 6.66, 6.09], ["Si", -9.57, 8.08, 0.3], ["Si", -10.27, 6.69, 3.72], ["Si", -6.73, 8.07, 2.97], ["Si", -18.54, 0.7, 6.21], ["Si", -9.5, 8.21, 6.81], ["Si", -10.21, 6.76, 9.94], ["Si", -17.84, 2.27, 2.81], ["Si", -18.59, 3.86, -0.3], ["Si", -3.85, -0.83, 0.32], ["Si", -4.56, -2.21, 3.63], ["Si", -17.85, 5.2, -3.59], ["Si", -18.72, 3.5, 6.21], ["Si", -3.86, -0.59, 6.84], ["Si", -4.59, -2.26, 10.04], ["Si", -17.88, 5.25, 2.96], ["Si", -12.94, -5.0, -0.26], ["Si", -3.82, 2.24, 0.36], ["Si", -4.54, 0.79, 3.55], ["Si", -12.16, -3.7, -3.7], ["Si", -12.97, -5.26, 6.27], ["Si", -15.72, -5.18, 3.78], ["Si", -12.22, -3.73, 3.05], ["Si", -12.94, -2.26, -0.29], ["Si", -3.77, 5.41, 0.27], ["Si", -4.54, 3.7, 3.53], ["Si", -12.14, -0.7, -3.57], ["Si", -12.95, -2.13, 6.26], ["Si", -15.76, -2.21, 3.82], ["Si", -12.27, -0.75, 2.95], ["Si", -13.01, 0.58, -0.25], ["Si", -15.07, 2.29, -6.09], ["Si", -15.73, 0.73, -2.7], ["Si", -12.22, 2.24, -3.44], ["Si", -12.95, 3.76, -0.3], ["Si", -15.78, 3.73, -2.78], ["Si", -12.27, 5.2, -3.54], ["Si", -12.98, 6.76, -0.31], ["Si", -15.06, -6.84, 6.97], ["Si", -10.14, -5.22, -2.87], ["Si", -12.28, 8.18, -3.66], ["Rh", -14.0, -5.27, 8.51], ["Rh", -8.38, -0.75, -1.9], ["Rh", -11.12, -2.15, -5.16], ["Rh", -5.61, -0.74, -1.3], ["Rh", -13.97, -2.22, 8.53], ["Rh", -8.4, 2.22, -1.81], ["Rh", -16.71, -2.22, 7.98], ["Rh", -5.6, 2.29, -1.28], ["Rh", -13.19, 0.98, 6.44], ["Rh", -13.96, 0.79, 2.05], ["Rh", -14.07, 2.35, 4.38], ["Rh", -16.77, 0.76, 1.35], ["Rh", -11.23, 2.25, 5.1], ["Rh", -14.07, 0.68, 8.87], ["Rh", -8.4, 5.43, -1.87], ["Rh", -16.85, 0.63, 7.92], ["Rh", -5.61, 5.32, -1.31], ["Rh", -14.0, 3.79, 1.92], ["Rh", -14.08, 5.2, 4.59], ["Rh", -16.8, 3.81, 1.33], ["Rh", -11.32, 5.16, 5.21], ["Rh", -7.49, 7.2, -0.07], ["Rh", -14.05, 3.55, 8.4], ["Rh", -14.12, 5.26, 10.8], ["Rh", -16.86, 3.58, 7.83], ["Rh", -11.21, 5.36, 11.57], ["Rh", -14.03, 6.73, 1.95], ["Rh", -8.43, -3.72, 4.63], ["Rh", -11.18, -5.17, 1.4], ["Rh", -11.28, 8.25, 5.19], ["Rh", -14.07, 6.68, 8.35], ["Rh", -8.51, -3.78, 11.07], ["Rh", -11.22, -5.27, 7.88], ["Rh", -11.39, 8.2, 11.5], ["Rh", -8.37, -2.23, 1.99], ["Rh", -8.4, -0.72, 4.6], ["Rh", -11.18, -2.26, 1.38], ["Rh", -5.62, -0.67, 5.19], ["Rh", -8.43, -2.21, 8.47], ["Rh", -8.45, -0.82, 11.1], ["Rh", -11.2, -2.22, 7.89], ["Rh", -16.82, -6.72, 5.3], ["Rh", -8.39, 0.75, 1.97], ["Rh", -8.45, 2.2, 4.58], ["Rh", -11.18, 0.7, 1.33], ["Rh", -5.7, 2.26, 5.11], ["Rh", -8.38, 0.73, 8.48], ["Rh", -8.46, 2.23, 11.03], ["Rh", -11.13, 0.7, 7.97], ["Rh", -16.83, -3.73, 5.31], ["Rh", -8.41, 3.75, 1.93], ["Rh", -8.51, 5.08, 4.62], ["Rh", -11.18, 3.77, 1.33], ["Rh", -5.73, 5.13, 5.18], ["Rh", -18.78, -1.89, 6.4], ["Rh", -8.45, 3.65, 8.44], ["Rh", -8.47, 5.39, 10.8], ["Rh", -11.26, 3.6, 7.8], ["Rh", -16.78, -0.59, 5.2], ["Rh", -8.5, 6.61, 2.27], ["Rh", -8.49, 8.27, 4.58], ["Rh", -11.25, 6.71, 1.36], ["Rh", -16.84, 2.26, -1.2], ["Rh", -8.45, 6.64, 8.28], ["Rh", -19.61, 2.36, 4.27], ["Rh", -11.26, 6.69, 7.74], ["Rh", -16.87, 2.28, 5.17], ["Rh", -8.45, 9.54, 1.85], ["Rh", -2.82, -0.68, 4.55], ["Rh", -5.59, -2.27, 1.36], ["Rh", -16.84, 5.3, -1.29], ["Rh", -19.6, 3.86, 1.9], ["Rh", -14.02, -6.75, 4.72], ["Rh", -5.62, -2.21, 7.82], ["Rh", -16.87, 5.19, 5.2], ["Rh", -2.79, 0.61, 1.85], ["Rh", -13.9, -3.66, -2.19], ["Rh", -5.58, 0.75, 1.32], ["Rh", -11.16, -3.69, -1.3], ["Rh", -14.79, -3.65, 0.28], ["Rh", -13.95, -5.21, 2.21], ["Rh", -13.99, -3.73, 4.77], ["Rh", -5.6, 0.71, 7.91], ["Rh", -11.22, -3.73, 5.27], ["Rh", -13.93, -2.07, -4.61], ["Rh", -13.93, -0.8, -2.06], ["Rh", -5.58, 3.76, 1.31], ["Rh", -11.17, -0.77, -1.28], ["Rh", -14.83, -0.97, 0.34], ["Rh", -13.97, -2.32, 2.31], ["Rh", -13.99, -0.71, 4.62], ["Rh", -16.77, -2.32, 1.55], ["Rh", -11.22, -0.77, 5.2], ["Rh", -13.93, 0.77, -4.23], ["Rh", -14.01, 2.22, -1.76], ["Rh", -5.52, 6.59, 1.48], ["Rh", -11.22, 2.2, -1.22], ["Rh", -20.52, 1.76, 6.63], ["Rh", -13.98, 3.6, -4.28], ["Rh", -14.03, 5.27, -1.88], ["Rh", -5.68, 9.43, 1.36], ["Rh", -11.22, 5.33, -1.25], ["Rh", -13.99, 6.64, -4.55], ["Rh", -8.4, -3.72, -1.9], ["Rh", -11.13, -5.27, -5.13], ["Rh", -11.26, 8.24, -1.36]]}, "notes_on_the_results": {"doubts": ["The perfect crystal has few or slow carriers, which so few k-points sample poorly, so with few or weak defects the value may be off severalfold.", "A cell changed its shape by 3%, which a film's surroundings might not allow."]}, "run_times": ["relaxations with the learned potential PET-MAD, and not DFT, 4 runs (200 atoms): 24 to 46 s each on 4 vCPUs (Intel Xeon).", "PBEsol relaxation, in VASP, 5 runs (200 atoms): 1,104 to 5,520 s each on 32 vCPUs (AMD EPYC, Intel Xeon).", "r²SCAN single point with optical matrix elements, in VASP, 6 runs (200 atoms): 1,760 to 2,735 s each on 32 vCPUs (AMD EPYC, Intel Xeon).", "PBEsol single point with optical matrix elements, in VASP, 6 runs (200 atoms): 848 to 2,698 s each on 32 vCPUs (AMD EPYC, Intel Xeon).", "LDA single point with optical matrix elements, in VASP, 6 runs (200 atoms): 1,538 to 2,231 s each on 32 vCPUs (AMD EPYC, Intel Xeon)."]}